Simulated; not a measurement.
{"series": "Responses to fields and strains: AlN with 6 Sr on cation sites and 6 X on cation sites, in a cell of 48 formula units, stress-free", "what_changes": "the element X", "about": "These values are gathered from the members' own records, and the series may have further members that aren't given here. A pair of members is compared in the methods that have both. The methods disagree on it if two put it in opposite orders, each by more than any stated margin, and it's otherwise too close to tell if one is within that margin. Signs are counted likewise. A percentage is null where the mean size is within the margin. Agreement between methods doesn't show that they're right.", "quantities": [{"quantity": "the wurtzite phase's static permittivity along c", "methods_and_checks": ["DFT, for one domain at 0 K, from structures that the learned potential PET-MAD proposed. Each functional has its own relaxations. Against measurements, the static permittivity of stress-free cells in r²SCAN+rVV10 had errors of −35 to +15% (9 values) in AlN and its alloys."], "members": [{"member": "Ti", "r²SCAN+rVV10": 11.9, "r²SCAN": 11.96, "PBEsol": 12.81, "LDA": 12.56, "HSE06": 11.77}, {"member": "Zr", "r²SCAN+rVV10": 12.26, "r²SCAN": 12.35, "PBEsol": 13.04, "LDA": 12.79, "HSE06": 12.2}, {"member": "Hf", "r²SCAN+rVV10": 11.63, "r²SCAN": 11.7, "PBEsol": 12.39, "LDA": 12.13, "HSE06": 11.64}, {"member": "Si", "r²SCAN+rVV10": 10.23, "r²SCAN": 10.3, "PBEsol": 11.01, "LDA": 10.72, "HSE06": 10.22}, {"member": "Ge", "r²SCAN+rVV10": 10.47, "r²SCAN": 10.53, "PBEsol": 11.26, "LDA": 10.98, "HSE06": 10.36}, {"member": "Sn", "r²SCAN+rVV10": 10.69, "r²SCAN": 10.75, "PBEsol": 11.54, "LDA": 11.21, "HSE06": 10.55}], "agreement": {"margin": 0.05, "all methods": {"on_each_member's_sign": {"agree": 6, "disagree": 0}, "on_each_pair's_order": {"agree": 15, "disagree": 0}}, "r²SCAN against r²SCAN+rVV10": {"on_each_member's_sign": {"agree": 6, "disagree": 0}, "on_each_pair's_order": {"agree": 15, "disagree": 0}, "mean_difference": 0.0683, "mean_absolute_difference_as_percent_of_the_mean_size": 0.6, "mean_absolute_difference_in_changes_between_members_as_percent_of_their_mean_size": 1.2}, "PBEsol against r²SCAN+rVV10": {"on_each_member's_sign": {"agree": 6, "disagree": 0}, "on_each_pair's_order": {"agree": 15, "disagree": 0}, "mean_difference": 0.812, "mean_absolute_difference_as_percent_of_the_mean_size": 7.2, "mean_absolute_difference_in_changes_between_members_as_percent_of_their_mean_size": 6.3}, "LDA against r²SCAN+rVV10": {"on_each_member's_sign": {"agree": 6, "disagree": 0}, "on_each_pair's_order": {"agree": 15, "disagree": 0}, "mean_difference": 0.535, "mean_absolute_difference_as_percent_of_the_mean_size": 4.8, "mean_absolute_difference_in_changes_between_members_as_percent_of_their_mean_size": 6.2}, "HSE06 against r²SCAN+rVV10": {"on_each_member's_sign": {"agree": 6, "disagree": 0}, "on_each_pair's_order": {"agree": 15, "disagree": 0}, "mean_difference": -0.0733, "mean_absolute_difference_as_percent_of_the_mean_size": 0.7, "mean_absolute_difference_in_changes_between_members_as_percent_of_their_mean_size": 7.5}}}, {"quantity": "the wurtzite phase's e33, in C/m²", "methods_and_checks": ["DFT, for one domain at 0 K, from structures that the learned potential PET-MAD proposed. Each functional has its own relaxations. Against measurements, the constants e of stress-free cells in r²SCAN+rVV10 had errors of −13 to +24% (14 values) in AlN and its alloys."], "members": [{"member": "Ti", "r²SCAN+rVV10": 1.27, "r²SCAN": 1.21, "PBEsol": 1.37, "LDA": 1.44, "HSE06": 1.25}, {"member": "Zr", "r²SCAN+rVV10": 1.38, "r²SCAN": 1.3, "PBEsol": 1.49, "LDA": 1.58, "HSE06": 1.37}, {"member": "Hf", "r²SCAN+rVV10": 1.35, "r²SCAN": 1.27, "PBEsol": 1.45, "LDA": 1.53, "HSE06": 1.34}, {"member": "Si", "r²SCAN+rVV10": 1.06, "r²SCAN": 1.0, "PBEsol": 1.16, "LDA": 1.23, "HSE06": 1.07}, {"member": "Ge", "r²SCAN+rVV10": 1.14, "r²SCAN": 1.1, "PBEsol": 1.23, "LDA": 1.29, "HSE06": 1.14}, {"member": "Sn", "r²SCAN+rVV10": 1.11, "r²SCAN": 1.06, "PBEsol": 1.18, "LDA": 1.25, "HSE06": 1.1}], "agreement": {"margin": 0.015, "all methods": {"on_each_member's_sign": {"agree": 6, "disagree": 0}, "on_each_pair's_order": {"agree": 15, "disagree": 0}}, "r²SCAN against r²SCAN+rVV10": {"on_each_member's_sign": {"agree": 6, "disagree": 0}, "on_each_pair's_order": {"agree": 15, "disagree": 0}, "mean_difference": -0.0617, "mean_absolute_difference_as_percent_of_the_mean_size": 5.1, "mean_absolute_difference_in_changes_between_members_as_percent_of_their_mean_size": 11.8}, "PBEsol against r²SCAN+rVV10": {"on_each_member's_sign": {"agree": 6, "disagree": 0}, "on_each_pair's_order": {"agree": 15, "disagree": 0}, "mean_difference": 0.095, "mean_absolute_difference_as_percent_of_the_mean_size": 7.8, "mean_absolute_difference_in_changes_between_members_as_percent_of_their_mean_size": 9.4}, "LDA against r²SCAN+rVV10": {"on_each_member's_sign": {"agree": 6, "disagree": 0}, "on_each_pair's_order": {"agree": 15, "disagree": 0}, "mean_difference": 0.168, "mean_absolute_difference_as_percent_of_the_mean_size": 13.8, "mean_absolute_difference_in_changes_between_members_as_percent_of_their_mean_size": 15.9}, "HSE06 against r²SCAN+rVV10": {"on_each_member's_sign": {"agree": 6, "disagree": 0}, "on_each_pair's_order": {"agree": 15, "disagree": 0}, "mean_difference": -0.00667, "mean_absolute_difference_as_percent_of_the_mean_size": 0.8, "mean_absolute_difference_in_changes_between_members_as_percent_of_their_mean_size": 7.3}}}, {"quantity": "the wurtzite phase's d33 with its plane clamped, in pm/V", "methods_and_checks": ["DFT, for one domain at 0 K, from structures that the learned potential PET-MAD proposed. Each functional has its own relaxations. Against measurements, the constants d of stress-free cells in r²SCAN+rVV10 had errors of −22 to +28% (9 values) in AlN and its alloys."], "members": [{"member": "Ti", "r²SCAN+rVV10": 4.52, "r²SCAN": 4.34, "PBEsol": 5.31, "LDA": 5.33, "HSE06": 4.5}, {"member": "Zr", "r²SCAN+rVV10": 5.34, "r²SCAN": 5.06, "PBEsol": 6.26, "LDA": 6.37, "HSE06": 5.35}, {"member": "Hf", "r²SCAN+rVV10": 5.14, "r²SCAN": 4.88, "PBEsol": 5.98, "LDA": 6.02, "HSE06": 5.19}, {"member": "Si", "r²SCAN+rVV10": 3.26, "r²SCAN": 3.13, "PBEsol": 3.86, "LDA": 3.87, "HSE06": 3.33}, {"member": "Ge", "r²SCAN+rVV10": 3.68, "r²SCAN": 3.58, "PBEsol": 4.24, "LDA": 4.22, "HSE06": 3.7}, {"member": "Sn", "r²SCAN+rVV10": 3.83, "r²SCAN": 3.66, "PBEsol": 4.38, "LDA": 4.37, "HSE06": 3.81}], "agreement": {"margin": 0.05, "all methods": {"on_each_member's_sign": {"agree": 6, "disagree": 0}, "on_each_pair's_order": {"agree": 15, "disagree": 0}}, "r²SCAN against r²SCAN+rVV10": {"on_each_member's_sign": {"agree": 6, "disagree": 0}, "on_each_pair's_order": {"agree": 15, "disagree": 0}, "mean_difference": -0.187, "mean_absolute_difference_as_percent_of_the_mean_size": 4.3, "mean_absolute_difference_in_changes_between_members_as_percent_of_their_mean_size": 8.4}, "PBEsol against r²SCAN+rVV10": {"on_each_member's_sign": {"agree": 6, "disagree": 0}, "on_each_pair's_order": {"agree": 15, "disagree": 0}, "mean_difference": 0.71, "mean_absolute_difference_as_percent_of_the_mean_size": 16.5, "mean_absolute_difference_in_changes_between_members_as_percent_of_their_mean_size": 18.6}, "LDA against r²SCAN+rVV10": {"on_each_member's_sign": {"agree": 6, "disagree": 0}, "on_each_pair's_order": {"agree": 15, "disagree": 0}, "mean_difference": 0.735, "mean_absolute_difference_as_percent_of_the_mean_size": 17.1, "mean_absolute_difference_in_changes_between_members_as_percent_of_their_mean_size": 23.7}, "HSE06 against r²SCAN+rVV10": {"on_each_member's_sign": {"agree": 6, "disagree": 0}, "on_each_pair's_order": {"agree": 15, "disagree": 0}, "mean_difference": 0.0183, "mean_absolute_difference_as_percent_of_the_mean_size": 0.7, "mean_absolute_difference_in_changes_between_members_as_percent_of_their_mean_size": 4.3}}}, {"quantity": "the wurtzite phase's thickness coupling kt², in %", "methods_and_checks": ["DFT, for one domain at 0 K, from structures that the learned potential PET-MAD proposed. Each functional has its own relaxations. Against measurements, the coupling of stress-free cells in r²SCAN+rVV10 had errors of −4 to +94% (7 values) in AlN and its alloys."], "members": [{"member": "Ti", "r²SCAN+rVV10": 5.2, "r²SCAN": 4.7, "PBEsol": 6.0, "LDA": 6.5, "HSE06": 5.1}, {"member": "Zr", "r²SCAN+rVV10": 6.4, "r²SCAN": 5.7, "PBEsol": 7.5, "LDA": 8.2, "HSE06": 6.3}, {"member": "Hf", "r²SCAN+rVV10": 6.3, "r²SCAN": 5.7, "PBEsol": 7.3, "LDA": 7.9, "HSE06": 6.3}, {"member": "Si", "r²SCAN+rVV10": 3.7, "r²SCAN": 3.3, "PBEsol": 4.4, "LDA": 4.8, "HSE06": 3.8}, {"member": "Ge", "r²SCAN+rVV10": 4.4, "r²SCAN": 4.1, "PBEsol": 5.0, "LDA": 5.3, "HSE06": 4.4}, {"member": "Sn", "r²SCAN+rVV10": 4.3, "r²SCAN": 3.9, "PBEsol": 4.8, "LDA": 5.2, "HSE06": 4.3}], "agreement": {"margin": 0.15, "all methods": {"on_each_member's_sign": {"agree": 6, "disagree": 0}, "on_each_pair's_order": {"agree": 13, "disagree": 0, "too_close_to_tell": 2}}, "r²SCAN against r²SCAN+rVV10": {"on_each_member's_sign": {"agree": 6, "disagree": 0}, "on_each_pair's_order": {"agree": 13, "disagree": 0, "too_close_to_tell": 2}, "mean_difference": -0.483, "mean_absolute_difference_as_percent_of_the_mean_size": 9.6, "mean_absolute_difference_in_changes_between_members_as_percent_of_their_mean_size": 13.3}, "PBEsol against r²SCAN+rVV10": {"on_each_member's_sign": {"agree": 6, "disagree": 0}, "on_each_pair's_order": {"agree": 13, "disagree": 0, "too_close_to_tell": 2}, "mean_difference": 0.783, "mean_absolute_difference_as_percent_of_the_mean_size": 15.5, "mean_absolute_difference_in_changes_between_members_as_percent_of_their_mean_size": 21.2}, "LDA against r²SCAN+rVV10": {"on_each_member's_sign": {"agree": 6, "disagree": 0}, "on_each_pair's_order": {"agree": 13, "disagree": 0, "too_close_to_tell": 2}, "mean_difference": 1.27, "mean_absolute_difference_as_percent_of_the_mean_size": 25.1, "mean_absolute_difference_in_changes_between_members_as_percent_of_their_mean_size": 33.5}, "HSE06 against r²SCAN+rVV10": {"on_each_member's_sign": {"agree": 6, "disagree": 0}, "on_each_pair's_order": {"agree": 13, "disagree": 0, "too_close_to_tell": 2}, "mean_difference": -0.0167, "mean_absolute_difference_as_percent_of_the_mean_size": 1.0, "mean_absolute_difference_in_changes_between_members_as_percent_of_their_mean_size": 6.4}}}, {"quantity": "the wurtzite phase's C33, in GPa", "methods_and_checks": ["DFT, for one domain at 0 K, from structures that the learned potential PET-MAD proposed. Each functional has its own relaxations. Against measurements, the stiffness of stress-free cells in r²SCAN+rVV10 had errors of −16 to +14% (19 values) in AlN and its alloys."], "members": [{"member": "Ti", "r²SCAN+rVV10": 280.0, "r²SCAN": 279.0, "PBEsol": 259.0, "LDA": 271.0, "HSE06": 279.0}, {"member": "Zr", "r²SCAN+rVV10": 258.0, "r²SCAN": 257.0, "PBEsol": 238.0, "LDA": 248.0, "HSE06": 255.0}, {"member": "Hf", "r²SCAN+rVV10": 262.0, "r²SCAN": 261.0, "PBEsol": 242.0, "LDA": 253.0, "HSE06": 258.0}, {"member": "Si", "r²SCAN+rVV10": 324.0, "r²SCAN": 321.0, "PBEsol": 301.0, "LDA": 317.0, "HSE06": 320.0}, {"member": "Ge", "r²SCAN+rVV10": 311.0, "r²SCAN": 307.0, "PBEsol": 289.0, "LDA": 305.0, "HSE06": 308.0}, {"member": "Sn", "r²SCAN+rVV10": 290.0, "r²SCAN": 288.0, "PBEsol": 271.0, "LDA": 285.0, "HSE06": 289.0}], "agreement": {"margin": 1.5, "all methods": {"on_each_member's_sign": {"agree": 6, "disagree": 0}, "on_each_pair's_order": {"agree": 15, "disagree": 0}}, "r²SCAN against r²SCAN+rVV10": {"on_each_member's_sign": {"agree": 6, "disagree": 0}, "on_each_pair's_order": {"agree": 15, "disagree": 0}, "mean_difference": -2.0, "mean_absolute_difference_as_percent_of_the_mean_size": 0.7, "mean_absolute_difference_in_changes_between_members_as_percent_of_their_mean_size": 4.5}, "PBEsol against r²SCAN+rVV10": {"on_each_member's_sign": {"agree": 6, "disagree": 0}, "on_each_pair's_order": {"agree": 15, "disagree": 0}, "mean_difference": -20.8, "mean_absolute_difference_as_percent_of_the_mean_size": 7.2, "mean_absolute_difference_in_changes_between_members_as_percent_of_their_mean_size": 5.5}, "LDA against r²SCAN+rVV10": {"on_each_member's_sign": {"agree": 6, "disagree": 0}, "on_each_pair's_order": {"agree": 15, "disagree": 0}, "mean_difference": -7.67, "mean_absolute_difference_as_percent_of_the_mean_size": 2.7, "mean_absolute_difference_in_changes_between_members_as_percent_of_their_mean_size": 7.4}, "HSE06 against r²SCAN+rVV10": {"on_each_member's_sign": {"agree": 6, "disagree": 0}, "on_each_pair's_order": {"agree": 15, "disagree": 0}, "mean_difference": -2.67, "mean_absolute_difference_as_percent_of_the_mean_size": 0.9, "mean_absolute_difference_in_changes_between_members_as_percent_of_their_mean_size": 4.9}}}]}